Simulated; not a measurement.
{"formula": "Ba2Mn3Sb2O2", "space_group": "I4/mmm", "property": "surface energy and work function", "of": {"face": "(1 0 1)", "terminations": ["MnO, with Sb at 0.72 Å beneath it as cut", "Sb, with Mn at 0.34 Å beneath it as cut"]}, "method": {"name": "r²SCAN on a slab", "program": "dft", "known_error": "In our r²SCAN tests on four faces of Fe and Ni, work functions were 0.25 to 1.0 eV too low, and Fe's mean surface energy matched measurement; other magnets' are untested."}, "notes": ["Those differ slightly, which adds to the error of any difference between the runs, and can by itself fail a check.", "The slab was started in the crystal's magnetic order, and no other was tried at the face.", "The surface stress is rough: in our test on one face of a metal, it went from 0.8 to 1.9 N/m with the mesh and the thickness.", "The moments are sizes, for each element's outermost atoms, however deep those lie. Each is within a sphere whose radius is about 0.4 of its atom's shortest bond, so a change in that bond at the face changes the value by that alone.", "The slab's two sides differ, so its energy and stress are their means, and any pair of numbers is in the order of the terminations.", "The slab is bare and stoichiometric. A learned potential (PET-OMat) chose its cut and starting positions, from which r²SCAN relaxed it, with its middle held. A reconstruction may have been missed, and no other thickness was tried.", "The values leave out spin–orbit coupling.", "The remaining notes are on the crystal's structure and ground state.", "r²SCAN can give a metal moments that are too large, or that the real one lacks, and can choose the wrong order.", "r²SCAN's large moments on Mn made several metals' volumes over 5% too large in our tests."], "caution": "The crystal's structure or ground state is in some doubt; see the notes after the results.", "values": {"mean_surface_energy_J_per_m2": 0.83, "work_function_eV": [3.38, 3.05], "mean_tensile_surface_stress_averaged_over_directions_N_per_m": 0.4, "outer_atoms_move_out_from_slab_middle_A": [{"Mn": -0.3, "O": -0.29}, {"Sb": 0.17}], "moment_within_spheres_of_topmost_atoms_μB": [{"Mn": 4.01}, {"Mn": 4.15}], "their_moment_within_spheres_in_the_crystal_μB": [{"Mn": 4.09}, {"Mn": 4.1}]}, "structure": {"cell": {"a": 4.337, "c": 20.983}, "sites": [["Ba", "4e", 0, 0, 0.4176], ["Mn", "2a", 0, 0, 0], ["Mn", "4d", 0, 0.5, 0.25], ["Sb", "4e", 0, 0, 0.1706], ["O", "4c", 0, 0.5, 0]], "relaxed_in": "r²SCAN", "starting_structure": "a calculated one from the Materials Project", "slab": {"atoms": 54, "thickness_A": 12.7, "surface_cell": {"a": 4.34, "b": 21.42, "gamma": 90.0}}}, "ground_state": {"method": "r²SCAN", "program": "dft", "energy_above_hull_meV_per_atom": 9, "magnetic_order": "antiferromagnetic"}, "notes_on_the_results": {"notes": ["The cut breaks 8.6 Ba–Sb (3.58 Å), 4.3 Ba–O (2.77 Å), 4.3 Mn–Mn (3.07 Å), 4.3 Mn–Sb (2.74 Å) and 2.1 Mn–O (2.16 Å) bonds per nm², for the two new faces together.", "Another cut of this face gives 0.82 J/m².", "The remaining notes are on the crystal's structure and ground state.", "In its magnetic order, a distortion shifts atoms by up to 0.01 Å, which is averaged out in the structure that is given.", "The ground state's bands, in r²SCAN, touch or overlap only slightly, and that functional can close a real gap."]}, "run_times": {"this_property": ["The learned potential PET-OMat, first guess at the structure, which DFT may not use (18 atoms): 9 s on 4 vCPUs (AMD EPYC).", "The learned potential PET-OMat, screening and relaxations of candidate slabs, 5 runs: from 42 s (at most 117 atoms, 1 face) to 4.2 min (at most 96 atoms, 12 faces) on 16 vCPUs, summing to 7.9 min.", "r²SCAN relaxation in a fixed cell, 4 runs (54 atoms, 18 k-points, spin-polarised, cell with vacuum): from 5.9 min (6 steps) to 7.9 min (7 steps) on 16 vCPUs (AMD EPYC), summing to 28 min.", "r²SCAN single point, 7 runs (spin-polarised): from 44 s (18 atoms, 702 k-points) to 5.2 min (54 atoms, 39 k-points, cell with vacuum) on 16 vCPUs (AMD EPYC), summing to 21 min.", "r²SCAN relaxation in a fixed cell (36 atoms, 45 k-points, spin-polarised, cell with vacuum, 7 steps): 31 min on 16 vCPUs (AMD EPYC).", "r²SCAN single point (36 atoms, 91 k-points, spin-polarised, cell with vacuum): 22 min on 16 vCPUs (AMD EPYC).", "Together these used 30 vCPU-hours.", "These runs were for 5 cuts of its faces together."]}}